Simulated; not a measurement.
{"material": "amorphous Ba₀.₇Ta₀.₃O₁.₄₅ on 4H-SiC", "family": "amorphous insulators on GaN and silicon carbide", "design": {"channel": "4H-SiC", "host": "Ba", "guest": "Ta", "share": 0.3, "nitrogen": 0}, "what": "one cell of amorphous Ba₀.₇Ta₀.₃O₁.₄₅", "formula": "Ba28Ta12O58", "method": "Quenched from the melt with the learned potential PET-MAD, which also gave the vibrations, and relaxed with its cell in r²SCAN (our DFT code). The gap with vibrations is from one snapshot, so its difference from the gap at rest is noisy. A gap is at Γ. It passes over one filled level for every 20 anions, and up to as many empty ones that are spread over fewer than ten atoms. Our DFT code is version 0.2.0, and VASP is version 6.6.1, in our patched build r10. PET-MAD gives forces in two ways, as the gradient of its energy and by a quicker direct prediction, which needn't agree with it. This cell was quenched with the gradient, and the glasses in the method's own check against measurements with the direct forces. The optical permittivity is from r²SCAN in VASP.", "check_against_measurements": {"summary": "Barriers for holes were compared with 18 photoemission values from three groups, mostly of simple oxides on GaN. A change of insulator within one group's values was 0.63 eV off, against 1.03 eV for predicting no change, but among the metal oxides alone it was hardly better than predicting no change. Barriers for electrons failed the same check (1.6 eV off, no better than no change), and oxynitrides, the interface's own dipole and the other properties are unchecked.", "properties": {"barrier for holes": {"bar": "missed, with an error in a change of 0.63 eV, where 0.5 was allowed and predicting no change gives 1.03", "least_change_taken_as_resolved": "0.65 eV"}}, "failed": {"barrier for electrons": "an error in a change of 1.63 eV, against a bar of 0.50 and 1.60 for predicting no change"}}, "known_limit": "Against 12 measured cases on GaN and SiC, ten of this method's conduction edges were within about 0.8 eV, as often high as low. MgO's was about 3 eV too low, and that of an oxide of Al and Ti 1.5 eV too high. So a change in the barrier for electrons between insulators was no better than predicting none.", "caveats": ["By our own rule, a cell is partly crystallised if its cations' strongest Bragg peak is over half a perfect crystal's. Glassy ones have 0.15 to 0.4 of it, and some lie between.", "The hybrid's gaps of these glasses can miss those of real films by about 2 eV either way. Silica's is 9.9 eV against a measured 8.9 (Afanas'ev and Stesmans, 2000), and MgO's barriers on GaN are 2.3 eV for holes and 0.1 for electrons, against a measured 1.2 and 2.8 (Supardan and colleagues, 2019)."], "quench_ps": 13.8, "partly_crystallised": false, "density_g_cm3": 5.465, "optical_permittivity_zz": 3.145, "gap_ev": {"r2scan": 3.104, "hse06": 4.017, "dielectric_dependent_pbe0": 5.302, "dielectric_dependent_pbe0_with_vibrations": 5.061}, "cations": {"Ba": {"anions_around": 5.607, "median_bond_angstrom": 2.714}, "Ta": {"anions_around": 4.5, "median_bond_angstrom": 1.869}}, "largest_force_left_ev_angstrom": 0.285, "structure_from_learned_potential": {"lattice_angstrom": [[13.065, 0.0, 0.0], [0.0, 13.065, 0.0], [0.0, 0.0, 13.065]], "sites_fractional": [["Ba", 0.8637, 0.5294, 0.9924], ["O", 0.4837, 0.7847, 0.3818], ["O", 0.3853, 0.6463, 0.8862], ["Ta", 0.947, 0.2514, 0.0917], ["Ba", 0.1749, 0.9601, 0.2035], ["Ba", 0.6728, 0.1045, 0.0809], ["Ta", 0.9989, 0.2197, 0.5665], ["Ba", 0.1061, 0.1169, 0.867], ["O", 0.7458, 0.4619, 0.5937], ["O", 0.6116, 0.3176, 0.0661], ["O", 0.7333, 0.8028, 0.8031], ["Ba", 0.742, 0.6443, 0.6843], ["O", 0.7869, 0.5325, 0.1794], ["Ta", 0.0881, 0.8323, 0.9772], ["O", 0.5724, 0.7378, 0.1436], ["Ba", 0.1855, 0.3341, 0.2033], ["Ba", 0.774, 0.0233, 0.5596], ["O", 0.0926, 0.9735, 0.3656], ["Ba", 0.259, 0.3358, 0.6702], ["Ta", 0.7664, 0.3474, 0.5132], ["O", 0.5336, 0.1182, 0.2502], ["O", 0.1218, 0.9171, 0.865], ["Ta", 0.0653, 0.5823, 0.796], ["O", 0.8968, 0.6545, 0.4145], ["Ta", 0.4323, 0.6093, 0.7575], ["Ba", 0.187, 0.0346, 0.5308], ["O", 0.518, 0.3427, 0.8558], ["O", 0.1297, 0.252, 0.5245], ["Ba", 0.2217, 0.5744, 0.0139], ["Ba", 0.3948, 0.7609, 0.2211], ["Ba", 0.4323, 0.1051, 0.7429], ["O", 0.775, 0.9818, 0.1855], ["Ta", 0.1986, 0.6141, 0.3225], ["O", 0.8246, 0.0079, 0.7731], ["Ba", 0.5294, 0.1788, 0.4524], ["Ba", 0.051, 0.8058, 0.4467], ["O", 0.7469, 0.4019, 0.8844], ["Ba", 0.9172, 0.0562, 0.2924], ["O", 0.6759, 0.9425, 0.9565], ["O", 0.5725, 0.5973, 0.7743], ["Ba", 0.8416, 0.2293, 0.783], ["O", 0.0291, 0.9231, 0.0693], ["O", 0.8174, 0.8909, 0.4028], ["O", 0.7314, 0.6697, 0.0444], ["O", 0.0462, 0.176, 0.1592], ["Ta", 0.682, 0.6448, 0.187], ["Ba", 0.3651, 0.2751, 0.97], ["O", 0.8576, 0.3782, 0.4047], ["O", 0.4103, 0.7153, 0.6658], ["O", 0.6099, 0.0128, 0.4722], ["O", 0.919, 0.3332, 0.6032], ["O", 0.6008, 0.974, 0.7288], ["Ba", 0.9752, 0.5201, 0.5566], ["O", 0.7356, 0.2277, 0.5918], ["Ba", 0.963, 0.84, 0.7353], ["Ba", 0.5147, 0.608, 0.4252], ["O", 0.39, 0.4863, 0.699], ["O", 0.1407, 0.5426, 0.2136], ["O", 0.6734, 0.7107, 0.5041], ["O", 0.1972, 0.7792, 0.0502], ["O", 0.6432, 0.3452, 0.4383], ["O", 0.6803, 0.191, 0.8911], ["O", 0.9506, 0.2211, 0.9514], ["O", 0.976, 0.3875, 0.1188], ["O", 0.8237, 0.2222, 0.1553], ["Ba", 0.5015, 0.8716, 0.5596], ["O", 0.3774, 0.9557, 0.1974], ["Ba", 0.5783, 0.7378, 0.9504], ["Ba", 0.5559, 0.3814, 0.6685], ["O", 0.9411, 0.6222, 0.7357], ["Ba", 0.6888, 0.3731, 0.2416], ["O", 0.4618, 0.1039, 0.0364], ["Ba", 0.2576, 0.8353, 0.7316], ["O", 0.3071, 0.1729, 0.1868], ["O", 0.1923, 0.7538, 0.2999], ["O", 0.3355, 0.582, 0.3324], ["Ba", 0.8318, 0.8498, 0.0686], ["O", 0.1145, 0.5857, 0.4333], ["O", 0.9756, 0.7502, 0.9481], ["Ta", 0.6381, 0.3206, 0.928], ["O", 0.1481, 0.6938, 0.823], ["O", 0.5937, 0.5518, 0.2518], ["O", 0.1196, 0.4953, 0.6985], ["O", 0.3468, 0.9798, 0.6269], ["Ta", 0.7972, 0.754, 0.4448], ["O", 0.2654, 0.2011, 0.8153], ["O", 0.8575, 0.7831, 0.5749], ["Ba", 0.6268, 0.9149, 0.301], ["O", 0.2617, 0.3968, 0.0564], ["O", 0.7404, 0.73, 0.2868], ["Ba", 0.9448, 0.5103, 0.2817], ["O", 0.9295, 0.1346, 0.478], ["O", 0.0492, 0.5156, 0.9185], ["Ta", 0.7063, 0.9407, 0.817], ["O", 0.4355, 0.2466, 0.6141], ["O", 0.1103, 0.8763, 0.6129], ["Ta", 0.4195, 0.0886, 0.1696], ["O", 0.0162, 0.1484, 0.6878]]}, "structure_after_r2scan": {"lattice_angstrom": [[12.974, -0.224, -0.218], [-0.224, 12.251, -0.181], [-0.218, -0.181, 13.287]], "sites_fractional": [["Ba", 0.8435, 0.5194, 0.9989], ["O", 0.4764, 0.7668, 0.3631], ["O", 0.4048, 0.7372, 0.8461], ["Ta", 0.98, 0.2511, 0.0882], ["Ba", 0.1944, 0.9228, 0.2172], ["Ba", 0.6966, 0.1012, 0.0871], ["Ta", 0.9745, 0.2593, 0.5115], ["Ba", 0.1743, 0.1001, 0.9568], ["O", 0.7164, 0.4945, 0.5668], ["O", 0.6393, 0.3184, 0.0247], ["O", 0.7708, 0.8456, 0.8034], ["Ba", 0.7302, 0.6681, 0.6938], ["O", 0.7699, 0.5196, 0.182], ["Ta", 0.118, 0.7967, 0.9726], ["O", 0.575, 0.7521, 0.1413], ["Ba", 0.2209, 0.3197, 0.2544], ["Ba", 0.743, 0.0386, 0.5532], ["O", 0.0981, 0.9777, 0.3628], ["Ba", 0.2369, 0.344, 0.6986], ["Ta", 0.7245, 0.3603, 0.4977], ["O", 0.5498, 0.1454, 0.2157], ["O", 0.148, 0.8979, 0.8689], ["Ta", 0.0465, 0.5806, 0.8174], ["O", 0.8876, 0.6454, 0.4005], ["Ta", 0.4429, 0.6158, 0.7733], ["Ba", 0.1861, 0.0533, 0.5331], ["O", 0.5427, 0.2846, 0.8201], ["O", 0.0435, 0.3216, 0.407], ["Ba", 0.1496, 0.5322, 0.0623], ["Ba", 0.3968, 0.7076, 0.2033], ["Ba", 0.4253, 0.1067, 0.7392], ["O", 0.7896, 0.9629, 0.1774], ["Ta", 0.2059, 0.599, 0.3626], ["O", 0.8464, 0.0485, 0.7494], ["Ba", 0.4871, 0.1841, 0.4489], ["Ba", 0.0452, 0.8061, 0.4439], ["O", 0.7628, 0.3901, 0.8456], ["Ba", 0.9274, 0.057, 0.2919], ["O", 0.6888, 0.958, 0.9503], ["O", 0.5808, 0.6037, 0.8116], ["Ba", 0.9156, 0.2618, 0.7812], ["O", 0.0623, 0.9061, 0.0569], ["O", 0.8169, 0.8923, 0.4083], ["O", 0.7354, 0.6774, 0.0519], ["O", 0.0843, 0.1816, 0.1561], ["Ta", 0.6726, 0.6404, 0.182], ["Ba", 0.3889, 0.3307, 0.9654], ["O", 0.8037, 0.3401, 0.3827], ["O", 0.4401, 0.6449, 0.6365], ["O", 0.5773, 0.0134, 0.4572], ["O", 0.881, 0.3495, 0.5789], ["O", 0.6173, 0.9938, 0.7253], ["Ba", 0.9594, 0.5573, 0.5684], ["O", 0.674, 0.2444, 0.5729], ["Ba", 0.9633, 0.872, 0.7301], ["Ba", 0.5326, 0.5876, 0.421], ["O", 0.3786, 0.4789, 0.795], ["O", 0.1299, 0.5193, 0.263], ["O", 0.6661, 0.7354, 0.5146], ["O", 0.2172, 0.7529, 0.0652], ["O", 0.5978, 0.3712, 0.4219], ["O", 0.7287, 0.1562, 0.8809], ["O", 0.9893, 0.2044, 0.9542], ["O", 0.9902, 0.4018, 0.1093], ["O", 0.8585, 0.212, 0.1481], ["Ba", 0.4837, 0.8553, 0.5368], ["O", 0.4063, 0.9452, 0.1891], ["Ba", 0.585, 0.7757, 0.9545], ["Ba", 0.5328, 0.3929, 0.6614], ["O", 0.9329, 0.6427, 0.7537], ["Ba", 0.6539, 0.3563, 0.2293], ["O", 0.3567, 0.141, 0.0671], ["Ba", 0.2494, 0.8126, 0.7147], ["O", 0.3373, 0.1462, 0.2943], ["O", 0.2144, 0.7406, 0.3173], ["O", 0.332, 0.5335, 0.367], ["Ba", 0.8565, 0.8525, 0.0402], ["O", 0.1304, 0.6063, 0.4784], ["O", 0.9973, 0.7014, 0.9662], ["Ta", 0.6669, 0.2904, 0.8919], ["O", 0.16, 0.6736, 0.8603], ["O", 0.563, 0.5438, 0.2128], ["O", 0.0952, 0.5041, 0.7087], ["O", 0.3388, 0.966, 0.6218], ["Ta", 0.7912, 0.75, 0.4457], ["O", 0.2779, 0.2103, 0.8369], ["O", 0.8703, 0.7605, 0.5717], ["Ba", 0.6163, 0.9053, 0.2906], ["O", 0.2712, 0.3953, 0.093], ["O", 0.7096, 0.7082, 0.3079], ["Ba", 0.9322, 0.4709, 0.2935], ["O", 0.9083, 0.1291, 0.4747], ["O", 0.013, 0.4677, 0.901], ["Ta", 0.7276, 0.991, 0.815], ["O", 0.3973, 0.2563, 0.6111], ["O", 0.1033, 0.8889, 0.609], ["Ta", 0.4139, 0.0954, 0.188], ["O", 0.0686, 0.227, 0.6143]]}, "run_times": ["r²SCAN and HSE06 on the channel's crystal in our DFT code (8 atoms): 8 s on 16 vCPUs (Intel Xeon).", "melt and quench of the insulator on the channel with PET-MAD, 10 runs (263 atoms): 556 to 2,105 s each on 16 vCPUs (AMD EPYC, Intel Xeon).", "r²SCAN relaxation of the stack in our DFT code, 10 runs (359 atoms): 225 to 705 s each on 16 vCPUs (Intel Xeon).", "melt, quench and vibrations of the glass with PET-MAD, on its energy's gradient, 6 runs (98 atoms): 1,800 to 1,839 s each on 4 vCPUs (Intel Xeon).", "r²SCAN relaxation of the glass in our DFT code, 6 runs (98 atoms): 556 to 1,153 s each on 16 vCPUs (AMD EPYC, Intel Xeon).", "levels of the glass in our DFT code, once with HSE06 and twice with dielectric-dependent PBE0, 6 runs (98 atoms): 364 to 1,036 s each on 16 vCPUs (AMD EPYC, Intel Xeon)."]}